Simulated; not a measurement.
{"formula": "ZrTl", "space_group": "P4/mmm", "property": "Bader charges", "method": {"name": "r²SCAN, with Bader's analysis of the density", "program": "our DFT code", "known_error": "In our tests on over 100 crystals, our DFT code's and VASP's mean charges of an element differed by 0.01 e in the median, and by about 0.3 e at most, in perchlorates, where our DFT code's match a calculation with all the electrons."}, "notes": ["A Bader charge is not an oxidation state: in a salt it's usually smaller, and in an alloy it also counts how the atoms share the space.", "Our own script averages the atoms' charges, and gives any maximum of the density on a bond between two like atoms of a non-metal or metalloid to those atoms.", "Electrons between the atoms, as in an electride, count as an atom's unless the density has a maximum there.", "The values leave out spin–orbit coupling."], "caution": "The crystal's structure or ground state is in some doubt; see the notes after the results.", "values": {"mean_charges_e": {"Zr": 1.0, "Tl": -1.0}, "mean_basin_volumes_Å3": {"Zr": 18.1, "Tl": 26.9}}, "structure": {"cell": {"a": 3.208, "c": 4.377}, "sites": [["Zr", "1a", 0, 0, 0], ["Tl", "1d", 0.5, 0.5, 0.5]], "relaxed_in": "r²SCAN", "starting_structure": "a calculated one, made by putting other elements into a structure from the Materials Project or the Crystallography Open Database and relaxing it with the learned potential PET-OMat"}, "ground_state": {"method": "r²SCAN", "program": "our DFT code", "energy_above_hull_meV_per_atom": 0, "magnetic_order": "none"}, "notes_on_the_results": {"notes": ["The remaining notes are on the crystal's structure and ground state.", "Learned potentials relaxed some other structures of this formula and put them higher, and DFT didn't calculate them, so one may still be lower."]}, "run_times": {"this_property": ["Our DFT code, r²SCAN single point with Bader charges (2 atoms, 4,500 k-points): 12 s on 4 vCPUs (Intel Xeon)."]}}